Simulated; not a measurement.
{"material": "amorphous SiO₂/largely crystalline HfO₂ with an oxide layer of 75% Ba and 25% Sc", "family": "dipole layers between amorphous silica and largely crystalline hafnia", "design": {"dopant": "Ba", "codopant": "Sc", "share": 25}, "added_cations_1e14_per_cm2": {"Ba": 5.44, "Sc": 1.81}, "method": "Learned potentials made this structure. NEP89 quenched the two films, and PET-MAD relaxed them, and then, with every mass set to 25 u, melted the middle of the stack at 5000 K, held it at 3200 K for 4.5 ps, cooled it to 1400 K in 9 ps and then to 100 K, and relaxed it. r²SCAN at 500 eV (PAW, Γ point, dipole correction) then relaxed it for up to 12 steps, towards 0.12 eV/Å. Atoms tagged 0 stayed where the potentials put them, and those tagged 2 moved as one body. The undoped stacks' and crystalline oxides' values were calculated beforehand in the DFT code, with the same PAW files. A threshold shift is the vacuum step of a blank, which is the same stack with a layer of HfO₂, less this stack's.", "check_against_measurements": "This method missed its check: for six elements, differences between mean shifts were 0.32 V off, where 0.25 was allowed and predicting no change gives 0.44. That supports a large change's direction, and not its size. The other quantities are unchecked. No measured shift was compared for Ba. Measured with Sc alone, in other stacks: −0.05 V for a whole film of its oxide, with fixed charge taken out (Adachi et al., ECS Transactions 11(4), 157, 2007).", "limits": "There is no silicon channel, gate metal or fixed charge, and the layer was put at the interface by hand. The potentials have no explicit long-range electrostatics. PET-MAD's energies favour large dipoles more than r²SCAN's do, so it probably exaggerates differences between layers. The slab's free faces can set its gap. The melt's height is fixed by an assumed volume for each oxide, which the added thickness mostly repeats.", "note": "This is one small glass. Its step scatters from glass to glass by 0.6 to 1.2 V, depending on the layer, so only the mean of many is a prediction. A state's shares are as the DFT code divides it among the atoms, and another division would give other shares.", "zero_of_the_shifts": "The blank only adds HfO₂ to HfO₂, which should shift nothing, yet its vacuum step lies 0.26 ± 0.05 V from that of the stack with no layer, for an unknown cause. So the zero of these shifts is unsure by about that much, and those from the blank were mostly more negative than the measured ones.", "threshold_shift_of_all_cells_V": {"mean": -1.13, "standard_error": 0.088, "cells": 126, "mean_from_the_stack_with_no_layer": -0.873}, "r2SCAN": {"vacuum_step_hafnia_less_silica_eV": 0.937, "slab_gap_eV": 3.352, "highest_filled_state_shares": {"O": 0.95, "Si": 0.0, "Hf": 0.05, "Ba": 0.0, "Sc": 0.0}, "lowest_empty_state_shares": {"O": 0.69, "Si": 0.28, "Hf": 0.0, "Ba": 0.02, "Sc": 0.0}, "threshold_shift_V": -2.462, "largest_force_left_eV_per_angstrom": 0.104, "dopants": {"Ba": {"effective_coordination_number": 4.84, "oxygen_bond_angstrom": 2.648, "share_of_its_oxygens_on_Si": 0.58, "share_of_its_oxygens_on_Hf": 0.46}, "Sc": {"effective_coordination_number": 5.58, "oxygen_bond_angstrom": 2.1, "share_of_its_oxygens_on_Si": 0.17, "share_of_its_oxygens_on_Hf": 0.83}}, "Si_O_Si_bridges": 42, "oxygens_on_one_Si": 11, "O_O_bonds": 0}, "structure_from_the_learned_potentials": {"cell_angstrom": [10.5, 10.5, 29.0], "elements": "O Si Si O O O Si O O O O Si O Si Si O Si Si O O O Si Si O O O O O O O O O Si O O O Si Si O O O Si O O O O Si O Si O Si O O O O Si O O Si Si O O Si Si O O Si O Si O O O Hf O O Hf O O Hf O O O Hf Hf Hf O O Hf O O Hf O O Hf O O O Hf O O O O O O Hf Hf O O O O O O O O O O O Hf Hf O O O O O O Hf Hf O O Hf O O Hf Hf Hf O O O O Hf O Hf Hf Hf O O O O Ba Ba Ba O O Sc O Sc Ba Ba O O Ba", "tags": "11011110011110101111101110110111100101000000001100000110011111001001000012212211222112212211122211111112211121121222122111212212221122222111122111111111111111111", "positions_angstrom": [[1.387, 2.585, 9.551], [1.727, 8.136, 9.232], [0.545, 3.571, 8.65], [0.491, 2.268, 12.059], [10.42, 4.777, 9.595], [8.66, 1.266, 12.877], [7.012, 1.551, 13.379], [4.433, 6.752, 5.064], [5.133, 9.379, 5.559], [7.292, 7.609, 11.673], [4.861, 5.537, 9.296], [10.185, 6.111, 10.423], [8.917, 9.299, 10.294], [8.955, 9.348, 6.7], [7.742, 8.155, 10.318], [5.259, 4.156, 5.119], [0.334, 5.775, 13.574], [9.415, 7.538, 15.47], [1.469, 6.953, 13.637], [4.759, 10.279, 10.269], [8.628, 3.563, 11.628], [8.358, 6.497, 7.954], [3.331, 10.158, 11.083], [6.27, 4.897, 12.395], [2.627, 3.856, 11.589], [4.256, 7.725, 7.501], [8.68, 6.713, 9.61], [10.261, 5.878, 11.988], [6.817, 6.023, 7.877], [6.432, 2.284, 11.996], [7.956, 7.353, 16.186], [9.49, 6.192, 14.434], [5.924, 10.189, 9.182], [9.848, 2.943, 7.676], [9.446, 10.3, 7.914], [6.984, 2.574, 14.634], [4.066, 5.213, 5.498], [1.883, 2.55, 11.163], [5.896, 3.523, 7.53], [5.955, 1.586, 5.604], [10.474, 4.151, 5.387], [6.244, 3.152, 5.984], [1.408, 8.662, 7.737], [2.59, 8.597, 5.496], [10.284, 9.016, 5.774], [8.441, 7.936, 7.274], [6.96, 3.776, 11.526], [9.517, 1.327, 10.272], [6.064, 0.06, 6.218], [7.864, 3.404, 5.797], [1.165, 8.214, 6.204], [2.559, 4.74, 5.05], [1.379, 4.453, 7.553], [7.247, 0.615, 9.393], [2.708, 1.148, 11.264], [1.242, 4.994, 6.001], [0.971, 6.608, 6.033], [2.663, 6.786, 9.242], [9.41, 2.145, 11.717], [8.806, 0.189, 9.398], [6.586, 8.654, 9.269], [6.849, 4.068, 9.873], [9.262, 3.897, 6.462], [3.867, 6.323, 8.29], [3.24, 9.31, 12.409], [5.434, 0.229, 7.718], [4.122, 8.143, 5.903], [0.496, 7.484, 10.093], [6.134, 4.733, 8.591], [9.126, 5.378, 7.104], [7.634, 10.082, 6.061], [3.843, 5.244, 7.096], [3.848, 2.419, 18.509], [5.591, 7.704, 22.133], [5.59, 10.427, 21.94], [0.27, 2.323, 18.487], [9.091, 7.703, 22.132], [7.343, 5.218, 23.895], [0.177, 7.432, 18.445], [5.622, 1.037, 18.258], [9.093, 10.427, 21.94], [0.34, 2.777, 23.945], [9.091, 3.925, 23.522], [9.049, 4.91, 19.83], [7.318, 2.323, 18.783], [3.84, 5.218, 23.895], [9.089, 2.453, 22.132], [4.024, 7.56, 18.425], [3.84, 8.026, 23.947], [7.34, 2.776, 23.95], [9.124, 10.097, 19.76], [0.335, 1.055, 20.278], [0.843, 4.413, 14.248], [9.092, 9.174, 23.523], [0.341, 8.026, 23.946], [0.342, 10.468, 23.897], [0.613, 9.057, 19.65], [2.091, 5.033, 19.774], [5.546, 6.221, 18.121], [4.382, 6.895, 14.403], [7.308, 6.301, 20.211], [7.289, 1.044, 20.321], [2.123, 1.092, 18.324], [0.34, 5.218, 23.895], [2.092, 3.924, 23.521], [2.694, 7.014, 15.34], [3.925, 6.362, 20.249], [9.112, 8.746, 18.25], [7.341, 10.467, 23.897], [3.894, 1.122, 20.262], [0.334, 3.821, 19.908], [9.093, 5.178, 21.937], [3.839, 3.863, 19.95], [2.092, 10.426, 21.94], [5.592, 5.178, 21.939], [5.592, 2.453, 22.134], [9.017, 1.046, 18.376], [5.592, 3.924, 23.522], [7.34, 6.589, 22.421], [5.675, 8.818, 18.095], [2.984, 5.256, 16.034], [9.119, 6.165, 18.298], [2.092, 2.452, 22.132], [2.1, 3.671, 18.147], [3.841, 2.777, 23.948], [3.841, 1.338, 22.423], [5.624, 4.999, 19.784], [7.342, 8.026, 23.949], [2.09, 5.178, 21.938], [2.091, 9.174, 23.522], [7.313, 3.755, 20.187], [3.726, 9.098, 19.72], [0.34, 6.588, 22.421], [5.592, 9.174, 23.523], [0.34, 1.338, 22.422], [2.09, 7.704, 22.13], [3.841, 10.468, 23.898], [5.71, 3.548, 18.195], [0.302, 6.32, 20.276], [2.119, 10.371, 19.885], [7.351, 9.063, 19.99], [7.34, 1.338, 22.423], [3.84, 6.589, 22.421], [5.637, 10.122, 19.75], [2.282, 9.402, 10.01], [8.912, 3.51, 18.196], [0.418, 2.489, 16.489], [6.288, 0.184, 13.764], [3.953, 5.931, 11.962], [4.741, 0.082, 15.933], [6.693, 8.19, 13.948], [2.107, 6.577, 18.413], [0.322, 7.415, 16.35], [2.048, 3.503, 16.032], [9.428, 8.788, 14.46], [7.418, 7.597, 18.373], [5.446, 4.603, 15.682], [9.058, 3.755, 15.491], [3.29, 8.36, 16.681], [3.745, 2.462, 16.374], [0.421, 9.452, 12.662]]}, "structure_after_r2SCAN": {"cell_angstrom": [10.5, 10.5, 29.0], "elements": "O Si Si O O O Si O O O O Si O Si Si O Si Si O O O Si Si O O O O O O O O O Si O O O Si Si O O O Si O O O O Si O Si O Si O O O O Si O O Si Si O O Si Si O O Si O Si O O O Hf O O Hf O O Hf O O O Hf Hf Hf O O Hf O O Hf O O Hf O O O Hf O O O O O O Hf Hf O O O O O O O O O O O Hf Hf O O O O O O Hf Hf O O Hf O O Hf Hf Hf O O O O Hf O Hf Hf Hf O O O O Ba Ba Ba O O Sc O Sc Ba Ba O O Ba", "tags": "11011110011110101111101110110111100101000000001100000110011111001001000012212211222112212211122211111112211121121222122111212212221122222111122111111111111111111", "positions_angstrom": [[1.415, 2.57, 9.49], [1.756, 8.161, 9.234], [0.545, 3.571, 8.65], [0.581, 2.294, 11.978], [10.409, 4.786, 9.549], [8.796, 1.239, 12.786], [7.143, 1.497, 13.258], [4.433, 6.752, 5.064], [5.133, 9.379, 5.559], [7.12, 7.517, 11.555], [4.862, 5.53, 9.281], [10.194, 6.144, 10.343], [8.862, 9.291, 10.311], [8.955, 9.348, 6.7], [7.687, 8.152, 10.287], [5.259, 4.156, 5.119], [0.483, 5.826, 13.4], [9.571, 7.547, 15.276], [1.604, 7.01, 13.404], [4.81, 10.289, 10.267], [8.712, 3.557, 11.56], [8.358, 6.497, 7.954], [3.397, 10.216, 11.096], [6.34, 4.811, 12.409], [2.701, 3.925, 11.42], [4.256, 7.725, 7.501], [8.678, 6.72, 9.587], [10.286, 5.901, 11.883], [6.817, 6.023, 7.877], [6.559, 2.217, 11.866], [8.125, 7.316, 15.981], [9.651, 6.193, 14.282], [5.954, 10.214, 9.168], [9.848, 2.943, 7.676], [9.446, 10.3, 7.914], [7.13, 2.523, 14.49], [4.066, 5.213, 5.498], [1.96, 2.598, 11.077], [5.896, 3.523, 7.53], [5.955, 1.586, 5.604], [10.474, 4.151, 5.387], [6.244, 3.152, 5.984], [1.408, 8.662, 7.737], [2.59, 8.597, 5.496], [10.284, 9.016, 5.774], [8.441, 7.936, 7.274], [7.038, 3.74, 11.484], [9.588, 1.311, 10.209], [6.064, 0.06, 6.218], [7.864, 3.404, 5.797], [1.165, 8.214, 6.204], [2.559, 4.74, 5.05], [1.379, 4.453, 7.553], [7.271, 0.643, 9.363], [2.795, 1.213, 11.182], [1.242, 4.994, 6.001], [0.971, 6.608, 6.033], [2.676, 6.799, 9.241], [9.504, 2.147, 11.637], [8.815, 0.174, 9.398], [6.591, 8.679, 9.19], [6.892, 4.085, 9.847], [9.262, 3.897, 6.462], [3.867, 6.323, 8.29], [3.318, 9.49, 12.485], [5.434, 0.229, 7.718], [4.122, 8.143, 5.903], [0.471, 7.517, 9.981], [6.134, 4.733, 8.591], [9.126, 5.378, 7.104], [7.634, 10.082, 6.061], [3.843, 5.244, 7.096], [4.099, 2.421, 18.151], [5.847, 7.707, 21.751], [5.846, 10.431, 21.558], [0.522, 2.308, 18.122], [9.347, 7.707, 21.75], [7.599, 5.221, 23.512], [0.441, 7.439, 18.146], [5.844, 1.042, 17.88], [9.349, 10.43, 21.558], [0.596, 2.78, 23.562], [9.347, 3.928, 23.139], [9.303, 4.89, 19.46], [7.561, 2.31, 18.39], [4.096, 5.222, 23.513], [9.345, 2.456, 21.75], [4.267, 7.571, 18.123], [4.096, 8.03, 23.564], [7.596, 2.779, 23.568], [9.371, 10.105, 19.388], [0.6, 1.067, 19.879], [1.027, 4.454, 14.002], [9.348, 9.177, 23.141], [0.597, 8.029, 23.564], [0.598, 10.472, 23.515], [0.874, 9.071, 19.298], [2.33, 5.019, 19.407], [5.771, 6.222, 17.764], [4.472, 7.041, 14.193], [7.561, 6.296, 19.829], [7.541, 1.045, 19.925], [2.404, 1.063, 17.912], [0.596, 5.222, 23.513], [2.348, 3.927, 23.139], [2.787, 7.054, 15.169], [4.166, 6.365, 19.877], [9.364, 8.728, 17.912], [7.597, 10.47, 23.515], [4.134, 1.144, 19.88], [0.585, 3.813, 19.547], [9.349, 5.181, 21.555], [4.081, 3.872, 19.569], [2.348, 10.43, 21.558], [5.848, 5.181, 21.556], [5.848, 2.456, 21.752], [9.265, 1.027, 17.986], [5.848, 3.928, 23.139], [7.596, 6.592, 22.039], [5.903, 8.814, 17.75], [3.191, 5.262, 15.688], [9.413, 6.147, 17.94], [2.348, 2.456, 21.75], [2.318, 3.653, 17.783], [4.097, 2.78, 23.565], [4.097, 1.341, 22.041], [5.874, 4.991, 19.414], [7.598, 8.029, 23.566], [2.346, 5.181, 21.556], [2.347, 9.177, 23.14], [7.564, 3.745, 19.79], [3.982, 9.11, 19.401], [0.596, 6.591, 22.038], [5.848, 9.178, 23.141], [0.596, 1.341, 22.04], [2.346, 7.708, 21.748], [4.097, 10.471, 23.516], [5.948, 3.551, 17.828], [0.571, 6.318, 19.912], [2.381, 10.379, 19.511], [7.597, 9.072, 19.632], [7.596, 1.342, 22.041], [4.096, 6.592, 22.038], [5.885, 10.135, 19.386], [2.348, 9.377, 10.062], [9.183, 3.492, 17.829], [0.655, 2.427, 16.107], [6.419, 0.124, 13.571], [4.067, 6.003, 11.907], [4.764, 0.087, 15.623], [6.8, 8.175, 13.91], [2.354, 6.546, 18.016], [0.55, 7.477, 16.035], [2.27, 3.504, 15.702], [9.491, 8.802, 14.278], [7.645, 7.59, 18.08], [5.641, 4.629, 15.383], [9.258, 3.704, 15.221], [3.419, 8.428, 16.452], [3.971, 2.499, 16.002], [0.589, 9.67, 12.76]]}, "run_times": ["melt and quench of 2 cells with the learned potential PET-MAD, 64 runs (161 atoms): 2,143 to 4,355 s each on 4 vCPUs (AMD EPYC, Intel Xeon).", "r²SCAN relaxation, 127 runs (161 atoms): 105 to 1,159 s each on 16 vCPUs (AMD EPYC, Intel Xeon).", "HSE06 single point, 4 runs (161 atoms): 403 to 1,160 s each on 16 vCPUs (AMD EPYC, Intel Xeon)."]}